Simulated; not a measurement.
{"formula": "Ba2RhBi6", "space_group": "P-3m1", "property": "Bader charges", "method": {"name": "r²SCAN+rVV10, with Bader's analysis of the density", "program": "our DFT code", "known_error": "In our tests on over 100 crystals, our DFT code's and VASP's mean charges of an element differed by 0.01 e in the median, and by about 0.3 e at most, in perchlorates, where our DFT code's match a calculation with all the electrons."}, "notes": ["A Bader charge is not an oxidation state: in a salt it's usually smaller, and in an alloy it also counts how the atoms share the space.", "Our own script averages the atoms' charges, and gives any maximum of the density on a bond between two like atoms of a non-metal or metalloid to those atoms.", "Electrons between the atoms, as in an electride, count as an atom's unless the density has a maximum there.", "The values leave out spin–orbit coupling."], "values": {"mean_charges_e": {"Ba": 1.23, "Rh": -0.6, "Bi": -0.31}, "mean_basin_volumes_Å3": {"Ba": 27.9, "Rh": 21.0, "Bi": 34.3}}, "structure": {"cell": {"a": 7.319, "c": 6.096}, "sites": [["Ba", "2d", "1/3", "2/3", 0.2183], ["Rh", "1a", 0, 0, 0], ["Bi", "6i", 0.1683, 0.8317, 0.713]], "relaxed_in": "r²SCAN+rVV10", "starting_structure": "a calculated one from the Alexandria database"}, "ground_state": {"method": "r²SCAN+rVV10", "program": "our DFT code", "energy_above_hull_meV_per_atom": 77, "magnetic_order": "none"}, "run_times": {"this_property": ["Our DFT code, r²SCAN+rVV10 single point with Bader charges (9 atoms, 384 k-points): 21 s on 16 vCPUs (Intel Xeon)."]}}